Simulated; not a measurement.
{"formula": "ZnSnAs2", "space_group": "I-42d", "property": "the elastic constants, and the bulk, shear and Young's moduli", "method": {"name": "small strains, starting from the crystal as relaxed in r²SCAN+D4", "program": "our DFT code", "run_in": "r²SCAN+D4", "as_run": ["Our DFT code strained the relaxed crystal, in r²SCAN+D4."], "in_general": "The cell is strained slightly along each independent direction, its atoms are relaxed, and the elastic constants are read from the stresses, in the ground state's own method and magnetic order. The moduli are Hill's means for a dense polycrystal at 0 K. They say how a perfect crystal gives at first, and nothing of when it yields or breaks. Our DFT code, VASP or ABINIT gives the forces and stresses, and our own scripts fit the constants to them. Outside our DFT code they also relax the atoms, and they correct VASP's stress for its cutoff."}, "notes": ["Our DFT code strained the relaxed crystal, in r²SCAN+D4."], "values": {"bulk_modulus_in_GPa": 64, "shear_modulus_in_GPa": 36, "Young's_modulus_in_GPa": 91}, "structure": {"cell": {"a": 5.843, "c": 11.72}, "sites": [["Zn", "4a", 0, 0, 0], ["Sn", "4b", 0, 0, 0.5], ["As", "8d", 0.2264, 0.25, 0.125]], "relaxed_in": "r²SCAN+D4", "starting_structure": "a measured one from the Crystallography Open Database"}, "notes_on_the_results": {"notes": ["Elastic constants in GPa (atoms relaxed under strains of about 1%, x along a and y in the plane of a and b): C₁₁ = 95.2, C₁₂ = 48.6, C₁₃ = 48.2, C₃₃ = 97.4, C₄₄ = 47.5, C₆₆ = 47.5.", "A polycrystal, by Hill's mean: bulk modulus 64.2 GPa, shear modulus 36.0 GPa, Young's modulus 91.0 GPa, Poisson's ratio 0.26.", "A scan of these strained cells with the program dftd4 found no sharp step in D4."]}, "run_times": {"this_calculation": ["Our DFT code, r²SCAN+D4 relaxation in a fixed cell for the elastic constants, 5 runs (8 atoms, 12×12×12 k-mesh): from 24 s (2 steps) to 4.7 min (5 steps) on 16 vCPUs, summing to 14 min.", "dftd4, D4 dispersion coefficients under strain (8 atoms): 2 s on 4 vCPUs (AMD EPYC).", "Together these used 3.8 vCPU-hours."]}}